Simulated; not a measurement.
{"guest": "Cu", "face": "Mo₃Si(110)", "about": "Cu in place of Mo, from the face inwards. That bears on whether it gathers at the face of a growing film of Mo3Si, or is buried in it. The face was cut from the crystal with a = 4.89 Å, with Si outermost.", "method": "Plane-wave PAW DFT in VASP 6.6.1, with its usual datasets at 450 eV. rev-vdW-DF2 made the structures, from the proposals of the learned potential PET-MAD. RPBE, BEEF-vdW and r²SCAN+rVV10 are single points on those, with all lengths scaled to each one's own lattice. The face is an ideal one, in a small cell with no other defect, and energies are electronic unless they say otherwise. The slab is Mo36Si16, 10.1 Å thick with its lowest 16 atoms held, in a cell of 0.68 nm² by 23.9 Å. Its k-mesh is 3×3 for structures and 4×4 shifted for energies, which are extrapolated from a Gaussian smearing of 0.2 eV, and have a dipole correction. The slab's runs have no spin, and each state was tested for a magnet from one start in rev-vdW-DF2. Against rev-vdW-DF2's, lengths are +0.8% in RPBE, +0.4% in BEEF-vdW, -0.2% in r²SCAN+rVV10. The guest is counted from solid Cu, and the atom that it replaces from solid Mo, which needn't be in equilibrium with this compound.", "search": "One Mo atom was replaced in each of 4 of its planes. At each site, PET-MAD relaxed 32 starts up to 1.5 Å off the site, and DFT the lowest one or two that stayed within 2.4 Å of it and left the other atoms on theirs. Any structure in which whole planes of the film had slid was set aside, even if lower, since these values are for the unfaulted film. The guest may be lower between the atoms, on top of the face, or where a neighbour has filled the site, none of which is sought here, and nor is any barrier.", "known_errors": ["Our check against measurements, mostly quoted ones, had only lone atoms in pure metals, with no halogen and only two on a lattice site. It added the interstitials' zero-point energies. For the deepest H's energy against the enthalpy of solution in the bulk, in 14 cases (H), rev-vdW-DF2 was off by a mean 0.11 eV (24% of their mean size), and by 21% in the changes between them, which met our mark. The first figure is 42% in RPBE, 52% in BEEF-vdW and 23% in r²SCAN+rVV10. For the face's state against the deepest, beside the enthalpy of segregation, in 15 cases (C, S, Si and H), rev-vdW-DF2 was off by a mean 0.29 eV (23% of their mean size), and by 56% in the changes between them, which missed our mark. The first figure is 25% in RPBE, 25% in BEEF-vdW and 30% in r²SCAN+rVV10. Those on a lattice site were off by 0.70 eV (50%) and 0.75 eV (79%), against measurements that we had marked beforehand as weak.", "In random samples, the differences between a case's states and tops moved by a mean 0.01 eV (1% of their mean size) and at most 0.10 eV, in 174 cases, with two more k-points each way in rev-vdW-DF2. Lone atoms' formation energies then moved by a mean 0.01 eV (1% of their mean size) and at most 0.14 eV, in 171 cases. The Bader charges' grid wasn't tested.", "Our DFT code, a second code with its own datasets, differed on the energies between states and tops by a mean 0.02 eV (1% of their mean size) and at most 0.14 eV, in 122 cases, and in r²SCAN+rVV10 by a mean 0.02 eV (1% of their mean size) and at most 0.15 eV, in 122 cases. It didn't repeat the formation energies.", "On lattice sites, a larger slab moved those differences in rev-vdW-DF2 by a mean 0.11 eV (13% of their mean size) and at most 0.53 eV, in 18 cases, and the formation energies by a mean 0.09 eV (5% of their mean size) and at most 0.59 eV, in 20 cases.", "Between the atoms, a larger slab moved those differences in rev-vdW-DF2 by a mean 0.08 eV (4% of their mean size) and at most 0.37 eV, in 9 cases, and the formation energies by a mean 0.05 eV (4% of their mean size) and at most 0.20 eV, in 9 cases.", "With three times the starts, on the same potential, 1 of 119 states and 1 of 15 tops were new or over 0.05 eV lower."], "sites": [{"site_under_the_outermost_atoms_Å": 0.6, "the_guest_lies": "in the site", "formation_energy_eV": {"rev-vdW-DF2": 0.81, "RPBE": 0.82, "BEEF-vdW": 0.83, "r²SCAN+rVV10": 0.97, "range": "0.16 eV, 19% of their mean size", "signs": "agree"}, "energy_over_that_at_4.1_Å_eV": {"rev-vdW-DF2": -0.92, "RPBE": -0.88, "BEEF-vdW": -0.92, "r²SCAN+rVV10": -0.88, "range": "0.04 eV, 4% of their mean size", "signs": "agree"}, "in_rev-vdW-DF2": {"move_off_the_site_Å": 0.23, "height_over_the_clean_face's_outermost_atoms_Å": -0.53, "nearest_neighbours_Å": {"Si": [2.53, 2.53, 2.76, 2.89], "Mo": [2.69, 2.82, 2.82, 3.06, 3.06]}, "bader_charge_e": -0.01, "largest_move_of_a_film_atom_Å": 0.05, "it_and_its_neighbours_Å": "Cu 0.00 0.00 -0.53; Si 1.79 1.72 -0.01; Si -1.02 -2.26 -0.01; Mo -1.59 1.13 -2.38; Si 0.45 -0.32 -3.23; Mo 2.60 -0.36 -1.54; Mo 1.20 -2.34 -1.54; Si -2.32 1.64 0.00; Mo 1.05 2.20 -2.38; Mo -1.72 -1.72 -2.38"}}, {"site_under_the_outermost_atoms_Å": 1.5, "the_guest_lies": "beside or over the vacancy, rather than in it", "formation_energy_eV": {"rev-vdW-DF2": 1.26, "RPBE": 1.2, "BEEF-vdW": 1.28, "r²SCAN+rVV10": 1.4, "range": "0.20 eV, 16% of their mean size", "signs": "agree"}, "energy_over_that_at_4.1_Å_eV": {"rev-vdW-DF2": -0.47, "RPBE": -0.5, "BEEF-vdW": -0.48, "r²SCAN+rVV10": -0.45, "range": "0.05 eV, 11% of their mean size", "signs": "agree"}, "in_rev-vdW-DF2": {"move_off_the_site_Å": 1.35, "height_over_the_clean_face's_outermost_atoms_Å": -0.18, "nearest_neighbours_Å": {"Si": [2.29, 2.29], "Mo": [2.66, 2.66, 2.81, 2.81]}, "bader_charge_e": -0.28, "largest_move_of_a_film_atom_Å": 0.14, "it_and_its_neighbours_Å": "Cu 0.00 0.00 -0.18; Si 0.82 -2.12 0.03; Si -0.82 2.12 0.03; Mo -1.34 -1.88 -1.51; Mo 1.34 1.88 -1.51; Mo -2.75 0.42 -0.60; Mo 2.75 -0.42 -0.60"}}, {"site_under_the_outermost_atoms_Å": 2.4, "the_guest_lies": "in the site", "formation_energy_eV": {"rev-vdW-DF2": 1.34, "RPBE": 1.34, "BEEF-vdW": 1.38, "r²SCAN+rVV10": 1.43, "range": "0.09 eV, 7% of their mean size", "signs": "agree"}, "energy_over_that_at_4.1_Å_eV": {"rev-vdW-DF2": -0.39, "RPBE": -0.36, "BEEF-vdW": -0.37, "r²SCAN+rVV10": -0.43, "range": "0.07 eV, 18% of their mean size", "signs": "agree"}, "in_rev-vdW-DF2": {"move_off_the_site_Å": 0.13, "height_over_the_clean_face's_outermost_atoms_Å": -2.46, "nearest_neighbours_Å": {"Si": [2.39, 2.45, 2.76, 2.76], "Mo": [2.53, 2.57, 2.83, 2.83, 2.88, 2.88]}, "bader_charge_e": -0.19, "largest_move_of_a_film_atom_Å": 0.26, "it_and_its_neighbours_Å": "Cu 0.00 0.00 -2.46; Si -0.70 0.50 -0.23; Si 1.91 -1.35 -3.20; Mo -1.57 1.11 -4.10; Mo 1.43 -1.01 -0.57; Si -2.27 -1.36 -3.24; Si 0.53 2.59 -3.24; Mo -0.23 -2.82 -2.38; Mo 2.58 1.16 -2.38; Mo -0.18 -1.38 -4.98; Mo 1.24 0.63 -4.98"}}, {"site_under_the_outermost_atoms_Å": 4.1, "the_guest_lies": "in the site", "formation_energy_eV": {"rev-vdW-DF2": 1.73, "RPBE": 1.7, "BEEF-vdW": 1.75, "r²SCAN+rVV10": 1.85, "range": "0.15 eV, 9% of their mean size", "signs": "agree"}, "in_rev-vdW-DF2": {"move_off_the_site_Å": 0.07, "height_over_the_clean_face's_outermost_atoms_Å": -4.13, "nearest_neighbours_Å": {"Mo": [2.47, 2.51, 2.95, 2.95, 2.96, 2.97, 3.02, 3.02], "Si": [2.66, 2.66, 2.67, 2.75]}, "bader_charge_e": -0.1, "largest_move_of_a_film_atom_Å": 0.06, "it_and_its_neighbours_Å": "Cu 0.00 0.00 -4.13; Mo -1.47 1.04 -5.83; Mo 1.46 -1.03 -2.37; Si -0.74 -2.40 -3.25; Si 2.01 1.50 -3.25; Si 0.64 -0.45 -6.68; Si -2.13 1.51 -3.25; Mo 1.36 -2.47 -4.98; Mo 2.79 -0.46 -4.98; Mo -1.48 -1.93 -5.82; Mo 1.32 2.04 -5.82; Mo -2.87 -0.93 -4.10; Mo -0.08 3.02 -4.10"}}], "run_times": ["rev-vdW-DF2 single points on a crystal at several volumes in VASP, 3 runs (1 to 8 atoms): 353 to 710 s each on 16 vCPUs (AMD EPYC).", "RPBE single points on a crystal at several volumes in VASP, 3 runs (1 to 8 atoms): 24 to 120 s each on 16 vCPUs (AMD EPYC).", "BEEF-vdW single points on a crystal at several volumes in VASP, 3 runs (1 to 8 atoms): 333 to 517 s each on 16 vCPUs (AMD EPYC, Intel Xeon).", "r²SCAN+rVV10 single points on a crystal at several volumes in VASP, 3 runs (1 to 8 atoms): 81 to 455 s each on 16 vCPUs (AMD EPYC).", "a search with the learned potential PET-MAD, 5 runs (52 atoms): 38 to 49 s each on 16 vCPUs (AMD EPYC, Intel Xeon).", "rev-vdW-DF2 relaxation of a slab in VASP, with the learned potential PET-MAD choosing the steps, 7 runs (52 atoms): 591 to 2,364 s each on 16 vCPUs (AMD EPYC, Intel Xeon).", "rev-vdW-DF2 single point on a slab in VASP, with Bader's charges by critic2, 5 runs (52 atoms): 609 to 827 s each on 16 vCPUs (AMD EPYC).", "RPBE, BEEF-vdW and r²SCAN+rVV10 single points on a slab in VASP, 5 runs (52 atoms): 2,069 to 3,790 s each on 16 vCPUs (AMD EPYC, Intel Xeon).", "rev-vdW-DF2 test for spin in VASP, 5 runs (52 atoms): 1,137 to 1,944 s each on 16 vCPUs (AMD EPYC)."]}